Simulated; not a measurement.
{"material": "amorphous Zr₀.₈Sm₀.₂O₁.₃₈N₀.₃₅ on 4H-SiC", "family": "amorphous insulators on GaN and silicon carbide", "design": {"channel": "4H-SiC", "host": "Zr", "guest": "Sm", "share": 0.2, "nitrogen": 0.2}, "what": "one periodic stack of amorphous Zr₀.₈Sm₀.₂O₁.₃₈N₀.₃₅ and 4H-SiC(0001), with two interfaces", "formula": "Sm7Zr28C120H24N15O56Si120", "method": "Quenched from the melt with the learned potential PET-MAD, and partly relaxed in r²SCAN (our DFT code) with the channel's inner planes held. The barriers use this stack's line-up, HSE06 edges for the channel, and dielectric-dependent PBE0 edges for the vibrating glass. The channel is two mirrored halves, whose backs are capped with hydrogen and face each other across a gap.", "check_against_measurements": {"summary": "Barriers for holes were compared with 18 photoemission values from three groups, mostly of simple oxides on GaN. A change of insulator within one group's values was 0.63 eV off, against 1.03 eV for predicting no change, but among the metal oxides alone it was hardly better than predicting no change. Barriers for electrons failed the same check (1.6 eV off, no better than no change), and oxynitrides, the interface's own dipole and the other properties are unchecked.", "properties": {"barrier for holes": {"bar": "missed, with an error in a change of 0.63 eV, where 0.5 was allowed and predicting no change gives 1.03", "least_change_taken_as_resolved": "0.65 eV"}}, "failed": {"barrier for electrons": "an error in a change of 1.63 eV, against a bar of 0.50 and 1.60 for predicting no change"}}, "known_limit": "Against 12 measured cases on GaN and SiC, ten of this method's conduction edges were within about 0.8 eV, as often high as low. MgO's was about 3 eV too low, and that of an oxide of Al and Ti 1.5 eV too high. So a change in the barrier for electrons between insulators was no better than predicting none. Where our DFT code holds a lanthanide's 4f shell in the core, it uses pslibrary's PAW files with an added f projector. That projector was set by agreement with VASP, so a repeat in VASP isn't wholly independent.", "caveats": ["The learned potential treated Sm as Y. DFT has Sm with its 4f shell in the core, so the edges leave out any 4f levels.", "By our own rule, a cell is partly crystallised if its cations' strongest Bragg peak is over half a perfect crystal's. Glassy ones have 0.15 to 0.4 of it, and some lie between.", "The hybrid's gaps of these glasses can miss those of real films by about 2 eV either way. Silica's is 9.9 eV against a measured 8.9 (Afanas'ev and Stesmans, 2000), and MgO's barriers on GaN are 2.3 eV for holes and 0.1 for electrons, against a measured 1.2 and 2.8 (Supardan and colleagues, 2019)."], "quench_ps": 13.8, "partly_crystallised": false, "strongest_bragg_peak_of_the_cations": 0.297, "barriers_ev": {"electrons": -0.193, "holes": 1.242}, "r2scan_gap_at_one_k_point_ev": 2.436, "largest_force_left_ev_angstrom": 0.048, "structure_from_learned_potential": {"lattice_angstrom": [[9.228, 5.328, 0.0], [-9.228, 5.328, 0.0], [0.0, 0.0, 44.199]], "sites_fractional": [["Si", 0.0029, 0.4999, 0.6185], ["Si", 0.1701, 0.8341, 0.6193], ["Si", 0.0037, 0.9994, 0.6201], ["Si", 0.1629, 0.3327, 0.6233], ["Si", 0.3318, 0.6654, 0.6198], ["Si", 0.334, 0.1663, 0.6202], ["Si", 0.5012, 0.4971, 0.6211], ["Si", 0.6709, 0.829, 0.6219], ["Si", 0.5054, 0.9953, 0.6209], ["Si", 0.6683, 0.3286, 0.6192], ["Si", 0.8375, 0.667, 0.6192], ["Si", 0.8327, 0.1608, 0.6203], ["C", 0.1679, 0.6669, 0.605], ["C", 0.3385, 0.0006, 0.6068], ["C", 0.1681, 0.168, 0.6067], ["C", 0.3328, 0.4975, 0.6071], ["C", 0.5032, 0.8298, 0.6065], ["C", 0.5017, 0.3315, 0.6061], ["C", 0.6687, 0.6637, 0.6063], ["C", 0.8348, 0.9965, 0.6064], ["C", 0.6679, 0.1629, 0.6058], ["C", 0.8342, 0.4984, 0.6058], ["C", 0.0028, 0.833, 0.6054], ["C", 0.9983, 0.3302, 0.6063], ["Si", 0.1671, 0.6667, 0.5626], ["Si", 0.3345, 0.0003, 0.5634], ["Si", 0.1669, 0.1674, 0.5636], ["Si", 0.333, 0.4992, 0.5638], ["Si", 0.5008, 0.8327, 0.5635], ["Si", 0.5, 0.3331, 0.5632], ["Si", 0.6666, 0.6663, 0.5633], ["Si", 0.8333, 0.9992, 0.5634], ["Si", 0.6667, 0.1658, 0.563], ["Si", 0.8332, 0.4997, 0.5628], ["Si", 0.0003, 0.8334, 0.5628], ["Si", 0.9999, 0.3324, 0.5634], ["C", 0.1667, 0.5, 0.5489], ["C", 0.3333, 0.8333, 0.5489], ["C", 0.1667, 1.0, 0.5489], ["C", 0.3333, 0.3333, 0.5489], ["C", 0.5, 0.6667, 0.5489], ["C", 0.5, 0.1667, 0.5489], ["C", 0.6667, 0.5, 0.5489], ["C", 0.8333, 0.8333, 0.5489], ["C", 0.6667, 1.0, 0.5489], ["C", 0.8333, 0.3333, 0.5489], ["C", 0.0, 0.6667, 0.5489], ["C", 0.0, 0.1667, 0.5489], ["Si", 0.1667, 0.5, 0.5061], ["Si", 0.3333, 0.8333, 0.5061], ["Si", 0.1667, 1.0, 0.5061], ["Si", 0.3333, 0.3333, 0.5061], ["Si", 0.5, 0.6667, 0.5061], ["Si", 0.5, 0.1667, 0.5061], ["Si", 0.6667, 0.5, 0.5061], ["Si", 0.8333, 0.8333, 0.5061], ["Si", 0.6667, 1.0, 0.5061], ["Si", 0.8333, 0.3333, 0.5061], ["Si", 0.0, 0.6667, 0.5061], ["Si", 0.0, 0.1667, 0.5061], ["C", 0.1667, 0.6667, 0.4918], ["C", 0.3333, 0.0, 0.4918], ["C", 0.1667, 0.1667, 0.4918], ["C", 0.3333, 0.5, 0.4918], ["C", 0.5, 0.8333, 0.4918], ["C", 0.5, 0.3333, 0.4918], ["C", 0.6667, 0.6667, 0.4918], ["C", 0.8333, 0.0, 0.4918], ["C", 0.6667, 0.1667, 0.4918], ["C", 0.8333, 0.5, 0.4918], ["C", 0.0, 0.8333, 0.4918], ["C", 0.0, 0.3333, 0.4918], ["Si", 0.1667, 0.6667, 0.4491], ["Si", 0.3333, 0.0, 0.4491], ["Si", 0.1667, 0.1667, 0.4491], ["Si", 0.3333, 0.5, 0.4491], ["Si", 0.5, 0.8333, 0.4491], ["Si", 0.5, 0.3333, 0.4491], ["Si", 0.6667, 0.6667, 0.4491], ["Si", 0.8333, 0.0, 0.4491], ["Si", 0.6667, 0.1667, 0.4491], ["Si", 0.8333, 0.5, 0.4491], ["Si", 0.0, 0.8333, 0.4491], ["Si", 0.0, 0.3333, 0.4491], ["C", 1.0, 0.5, 0.435], ["C", 0.1667, 0.8333, 0.435], ["C", 0.0, 0.0, 0.435], ["C", 0.1667, 0.3333, 0.435], ["C", 0.3333, 0.6667, 0.435], ["C", 0.3333, 0.1667, 0.435], ["C", 0.5, 0.5, 0.435], ["C", 0.6667, 0.8333, 0.435], ["C", 0.5, 1.0, 0.435], ["C", 0.6667, 0.3333, 0.435], ["C", 0.8333, 0.6667, 0.435], ["C", 0.8333, 0.1667, 0.435], ["Si", 1.0, 0.5, 0.3922], ["Si", 0.1667, 0.8333, 0.3922], ["Si", 0.0, 0.0, 0.3922], ["Si", 0.1667, 0.3333, 0.3922], ["Si", 0.3333, 0.6667, 0.3922], ["Si", 0.3333, 0.1667, 0.3922], ["Si", 0.5, 0.5, 0.3922], ["Si", 0.6667, 0.8333, 0.3922], ["Si", 0.5, 1.0, 0.3922], ["Si", 0.6667, 0.3333, 0.3922], ["Si", 0.8333, 0.6667, 0.3922], ["Si", 0.8333, 0.1667, 0.3922], ["C", 0.1667, 0.6667, 0.3779], ["C", 0.3333, 0.0, 0.3779], ["C", 0.1667, 0.1667, 0.3779], ["C", 0.3333, 0.5, 0.3779], ["C", 0.5, 0.8333, 0.3779], ["C", 0.5, 0.3333, 0.3779], ["C", 0.6667, 0.6667, 0.3779], ["C", 0.8333, 0.0, 0.3779], ["C", 0.6667, 0.1667, 0.3779], ["C", 0.8333, 0.5, 0.3779], ["C", 0.0, 0.8333, 0.3779], ["C", 0.0, 0.3333, 0.3779], ["H", 0.1667, 0.6667, 0.3537], ["H", 0.3333, 0.0, 0.3537], ["H", 0.1667, 0.1667, 0.3537], ["H", 0.3333, 0.5, 0.3537], ["H", 0.5, 0.8333, 0.3537], ["H", 0.5, 0.3333, 0.3537], ["H", 0.6667, 0.6667, 0.3537], ["H", 0.8333, 0.0, 0.3537], ["H", 0.6667, 0.1667, 0.3537], ["H", 0.8333, 0.5, 0.3537], ["H", 0.0, 0.8333, 0.3537], ["H", 0.0, 0.3333, 0.3537], ["Si", 0.0015, 0.5044, 0.0015], ["Si", 0.1673, 0.84, 0.998], ["Si", 0.9984, 0.0048, 0.9991], ["Si", 0.1641, 0.3365, 0.001], ["Si", 0.3323, 0.6712, 0.0003], ["Si", 0.3318, 0.1713, 0.9989], ["Si", 0.4978, 0.5046, 0.0007], ["Si", 0.6651, 0.8363, 0.9982], ["Si", 0.499, 0.0051, 0.001], ["Si", 0.6696, 0.3427, 0.0013], ["Si", 0.8318, 0.6693, 0.9993], ["Si", 0.8309, 0.1689, 0.0006], ["C", 0.1674, 0.6735, 0.014], ["C", 0.3323, 0.0049, 0.0136], ["C", 0.1658, 0.1692, 0.014], ["C", 0.3318, 0.5039, 0.0146], ["C", 0.5004, 0.838, 0.014], ["C", 0.4989, 0.3371, 0.0137], ["C", 0.666, 0.6703, 0.0136], ["C", 0.8313, 0.002, 0.0139], ["C", 0.6658, 0.1719, 0.0144], ["C", 0.8349, 0.5063, 0.015], ["C", 0.9993, 0.8368, 0.0126], ["C", 0.9975, 0.3349, 0.0146], ["Si", 0.167, 0.6685, 0.0568], ["Si", 0.3327, 0.0006, 0.0567], ["Si", 0.1665, 0.1667, 0.0568], ["Si", 0.3332, 0.5008, 0.0571], ["Si", 0.5004, 0.8342, 0.0568], ["Si", 0.4994, 0.3337, 0.0569], ["Si", 0.6668, 0.6676, 0.0566], ["Si", 0.8329, 0.0, 0.0567], ["Si", 0.6666, 0.1674, 0.0572], ["Si", 0.8336, 0.5014, 0.0573], ["Si", 1.0, 0.8338, 0.0562], ["Si", 0.9994, 0.3332, 0.0572], ["C", 0.1667, 0.5, 0.0711], ["C", 0.3333, 0.8333, 0.0711], ["C", 0.1667, 1.0, 0.0711], ["C", 0.3333, 0.3333, 0.0711], ["C", 0.5, 0.6667, 0.0711], ["C", 0.5, 0.1667, 0.0711], ["C", 0.6667, 0.5, 0.0711], ["C", 0.8333, 0.8333, 0.0711], ["C", 0.6667, 1.0, 0.0711], ["C", 0.8333, 0.3333, 0.0711], ["C", 0.0, 0.6667, 0.0711], ["C", 0.0, 0.1667, 0.0711], ["Si", 0.1667, 0.5, 0.1139], ["Si", 0.3333, 0.8333, 0.1139], ["Si", 0.1667, 1.0, 0.1139], ["Si", 0.3333, 0.3333, 0.1139], ["Si", 0.5, 0.6667, 0.1139], ["Si", 0.5, 0.1667, 0.1139], ["Si", 0.6667, 0.5, 0.1139], ["Si", 0.8333, 0.8333, 0.1139], ["Si", 0.6667, 1.0, 0.1139], ["Si", 0.8333, 0.3333, 0.1139], ["Si", 0.0, 0.6667, 0.1139], ["Si", 0.0, 0.1667, 0.1139], ["C", 0.1667, 0.6667, 0.1282], ["C", 0.3333, 0.0, 0.1282], ["C", 0.1667, 0.1667, 0.1282], ["C", 0.3333, 0.5, 0.1282], ["C", 0.5, 0.8333, 0.1282], ["C", 0.5, 0.3333, 0.1282], ["C", 0.6667, 0.6667, 0.1282], ["C", 0.8333, 0.0, 0.1282], ["C", 0.6667, 0.1667, 0.1282], ["C", 0.8333, 0.5, 0.1282], ["C", 0.0, 0.8333, 0.1282], ["C", 0.0, 0.3333, 0.1282], ["Si", 0.1667, 0.6667, 0.1709], ["Si", 0.3333, 0.0, 0.1709], ["Si", 0.1667, 0.1667, 0.1709], ["Si", 0.3333, 0.5, 0.1709], ["Si", 0.5, 0.8333, 0.1709], ["Si", 0.5, 0.3333, 0.1709], ["Si", 0.6667, 0.6667, 0.1709], ["Si", 0.8333, 0.0, 0.1709], ["Si", 0.6667, 0.1667, 0.1709], ["Si", 0.8333, 0.5, 0.1709], ["Si", 0.0, 0.8333, 0.1709], ["Si", 0.0, 0.3333, 0.1709], ["C", 1.0, 0.5, 0.185], ["C", 0.1667, 0.8333, 0.185], ["C", 0.0, 0.0, 0.185], ["C", 0.1667, 0.3333, 0.185], ["C", 0.3333, 0.6667, 0.185], ["C", 0.3333, 0.1667, 0.185], ["C", 0.5, 0.5, 0.185], ["C", 0.6667, 0.8333, 0.185], ["C", 0.5, 1.0, 0.185], ["C", 0.6667, 0.3333, 0.185], ["C", 0.8333, 0.6667, 0.185], ["C", 0.8333, 0.1667, 0.185], ["Si", 1.0, 0.5, 0.2279], ["Si", 0.1667, 0.8333, 0.2279], ["Si", 0.0, 0.0, 0.2279], ["Si", 0.1667, 0.3333, 0.2279], ["Si", 0.3333, 0.6667, 0.2279], ["Si", 0.3333, 0.1667, 0.2279], ["Si", 0.5, 0.5, 0.2279], ["Si", 0.6667, 0.8333, 0.2279], ["Si", 0.5, 1.0, 0.2279], ["Si", 0.6667, 0.3333, 0.2279], ["Si", 0.8333, 0.6667, 0.2279], ["Si", 0.8333, 0.1667, 0.2279], ["C", 0.1667, 0.6667, 0.2421], ["C", 0.3333, 0.0, 0.2421], ["C", 0.1667, 0.1667, 0.2421], ["C", 0.3333, 0.5, 0.2421], ["C", 0.5, 0.8333, 0.2421], ["C", 0.5, 0.3333, 0.2421], ["C", 0.6667, 0.6667, 0.2421], ["C", 0.8333, 0.0, 0.2421], ["C", 0.6667, 0.1667, 0.2421], ["C", 0.8333, 0.5, 0.2421], ["C", 0.0, 0.8333, 0.2421], ["C", 0.0, 0.3333, 0.2421], ["H", 0.1667, 0.6667, 0.2663], ["H", 0.3333, 0.0, 0.2663], ["H", 0.1667, 0.1667, 0.2663], ["H", 0.3333, 0.5, 0.2663], ["H", 0.5, 0.8333, 0.2663], ["H", 0.5, 0.3333, 0.2663], ["H", 0.6667, 0.6667, 0.2663], ["H", 0.8333, 0.0, 0.2663], ["H", 0.6667, 0.1667, 0.2663], ["H", 0.8333, 0.5, 0.2663], ["H", 0.0, 0.8333, 0.2663], ["H", 0.0, 0.3333, 0.2663], ["O", 0.8212, 0.6566, 0.9616], ["Zr", 0.269, 0.0019, 0.9257], ["O", 0.3681, 0.4921, 0.7166], ["Sm", 0.88, 0.7462, 0.8724], ["N", 0.0345, 0.7973, 0.7168], ["O", 0.4919, 0.5036, 0.963], ["O", 0.3576, 0.0087, 0.7251], ["Sm", 0.4788, 0.1273, 0.6887], ["N", 0.5318, 0.8028, 0.7175], ["O", 0.3697, 0.7938, 0.7747], ["Zr", 0.6791, 0.9759, 0.6917], ["N", 0.375, 0.93, 0.8382], ["O", 0.8755, 0.2995, 0.8], ["N", 0.6613, 0.8328, 0.9589], ["N", 0.7344, 0.0102, 0.7814], ["O", 0.2123, 0.6687, 0.7215], ["O", 0.9362, 0.9396, 0.8404], ["Zr", 0.8705, 0.1148, 0.8169], ["N", 0.5062, 0.4933, 0.6605], ["Zr", 0.9011, 0.8492, 0.6893], ["Sm", 0.9276, 0.3257, 0.6887], ["Sm", 0.0371, 0.3855, 0.8864], ["O", 0.0067, 0.9884, 0.657], ["N", 0.8553, 0.979, 0.717], ["O", 0.6716, 0.3246, 0.657], ["Zr", 0.0125, 0.1416, 0.7446], ["N", 0.3562, 0.8827, 0.9028], ["Zr", 0.4376, 0.2992, 0.8729], ["Zr", 0.3941, 0.1181, 0.8133], ["O", 0.5159, 0.7123, 0.9051], ["Zr", 0.8453, 0.013, 0.9329], ["Zr", 0.397, 0.6022, 0.868], ["O", 0.822, 0.1484, 0.6577], ["O", 0.7183, 0.4039, 0.7599], ["O", 0.6587, 0.0273, 0.9117], ["Zr", 0.5373, 0.0531, 0.8713], ["Sm", 0.6992, 0.8129, 0.753], ["O", 0.8822, 0.5045, 0.7049], ["O", 0.2618, 0.1875, 0.9051], ["O", 0.8158, 0.1606, 0.963], ["O", 0.8071, 0.8421, 0.9068], ["N", 0.6742, 0.822, 0.6613], ["Zr", 0.2303, 0.8512, 0.7497], ["O", 0.2449, 0.4518, 0.903], ["O", 0.0505, 0.6109, 0.8991], ["O", 0.6835, 0.355, 0.964], ["Zr", 0.6823, 0.4888, 0.6837], ["O", 0.0102, 0.5084, 0.6557], ["N", 0.8406, 0.7462, 0.777], ["O", 0.3361, 0.1718, 0.6579], ["Zr", 0.6644, 0.1971, 0.9362], ["O", 0.1911, 0.1976, 0.7236], ["Zr", 0.8836, 0.6202, 0.7475], ["O", 0.5009, 0.0128, 0.963], ["O", 0.5424, 0.1053, 0.7853], ["N", 0.1089, 0.9071, 0.8898], ["O", 0.328, 0.1775, 0.9612], ["Zr", 0.2015, 0.7844, 0.8695], ["O", 0.4065, 0.4477, 0.8452], ["O", 0.9824, 0.1566, 0.9007], ["Zr", 0.6533, 0.6519, 0.9302], ["O", 0.6874, 0.0458, 0.8426], ["Zr", 0.0126, 0.8272, 0.8028], ["O", 0.716, 0.6427, 0.7166], ["O", 0.7662, 0.5776, 0.9046], ["O", 0.9905, 0.0125, 0.9621], ["O", 0.2158, 0.4725, 0.7863], ["Zr", 0.4725, 0.6568, 0.6822], ["Zr", 0.3136, 0.358, 0.9346], ["O", 0.8341, 0.3436, 0.912], ["O", 0.4967, 0.1706, 0.9084], ["O", 0.0086, 0.6974, 0.8387], ["O", 0.3243, 0.6705, 0.6571], ["Zr", 0.7315, 0.2149, 0.7619], ["O", 0.3828, 0.2868, 0.7882], ["N", 0.0491, 0.6721, 0.7771], ["O", 0.5087, 0.7488, 0.8364], ["O", 0.1716, 0.8337, 0.6562], ["O", 0.5218, 0.9932, 0.6582], ["O", 0.1679, 0.3405, 0.9644], ["O", 0.8446, 0.6683, 0.6574], ["Zr", 0.0912, 0.6794, 0.6872], ["O", 0.509, 0.6134, 0.7695], ["N", 0.259, 0.1665, 0.8429], ["O", 0.1765, 0.8599, 0.9608], ["Sm", 0.0602, 0.5217, 0.809], ["O", 0.9553, 0.2874, 0.738], ["Zr", 0.2399, 0.3159, 0.8128], ["Zr", 0.5255, 0.9027, 0.8082], ["Zr", 0.2954, 0.3094, 0.6859], ["O", 0.203, 0.5889, 0.8535], ["O", 0.5152, 0.3339, 0.7085], ["Zr", 0.4756, 0.8314, 0.9349], ["O", 0.2093, 0.9702, 0.7851], ["O", 0.6892, 0.1617, 0.7146], ["O", 0.3386, 0.6823, 0.9635], ["O", 0.0594, 0.2759, 0.8434], ["O", 0.4955, 0.4626, 0.9055], ["O", 0.0038, 0.5094, 0.9651], ["N", 0.5445, 0.2265, 0.8484], ["Sm", 0.5187, 0.4246, 0.7527], ["Zr", 0.3396, 0.6144, 0.7506], ["N", 0.1513, 0.3324, 0.6623], ["Zr", 0.9042, 0.5444, 0.9315], ["Zr", 0.0882, 0.083, 0.8721], ["O", 0.0558, 0.1472, 0.7901]]}, "structure_after_r2scan": {"lattice_angstrom": [[9.228, 5.328, 0.0], [-9.228, 5.328, 0.0], [0.0, 0.0, 44.199]], "sites_fractional": [["Si", 0.0021, 0.4989, 0.618], ["Si", 0.1664, 0.8336, 0.6191], ["Si", 0.0019, 0.9991, 0.6198], ["Si", 0.1646, 0.3324, 0.6228], ["Si", 0.3291, 0.6675, 0.6192], ["Si", 0.3345, 0.1654, 0.6204], ["Si", 0.5019, 0.4988, 0.6209], ["Si", 0.6668, 0.8282, 0.6205], ["Si", 0.5045, 0.9954, 0.6205], ["Si", 0.669, 0.3298, 0.6192], ["Si", 0.8372, 0.6684, 0.6183], ["Si", 0.8324, 0.161, 0.6197], ["C", 0.1658, 0.6673, 0.6046], ["C", 0.3366, 0.9993, 0.6069], ["C", 0.1683, 0.1673, 0.6067], ["C", 0.3331, 0.4997, 0.6072], ["C", 0.5001, 0.8297, 0.6056], ["C", 0.5014, 0.3317, 0.6062], ["C", 0.6681, 0.6638, 0.6056], ["C", 0.8336, 0.9964, 0.6059], ["C", 0.6675, 0.1638, 0.6056], ["C", 0.8343, 0.499, 0.6056], ["C", 0.0017, 0.8338, 0.6048], ["C", 0.9991, 0.3299, 0.606], ["Si", 0.1667, 0.667, 0.5625], ["Si", 0.3341, 0.0, 0.5635], ["Si", 0.1669, 0.1672, 0.5637], ["Si", 0.3332, 0.4997, 0.5638], ["Si", 0.5001, 0.8326, 0.5631], ["Si", 0.5, 0.3331, 0.5633], ["Si", 0.6665, 0.6661, 0.5631], ["Si", 0.8332, 0.9991, 0.5632], ["Si", 0.6666, 0.166, 0.563], ["Si", 0.8332, 0.4997, 0.5628], ["Si", 0.0002, 0.8335, 0.5626], ["Si", 0.0, 0.3322, 0.5633], ["C", 0.1667, 0.5, 0.5489], ["C", 0.3333, 0.8333, 0.5489], ["C", 0.1667, 1.0, 0.5489], ["C", 0.3333, 0.3333, 0.5489], ["C", 0.5, 0.6667, 0.5489], ["C", 0.5, 0.1667, 0.5489], ["C", 0.6667, 0.5, 0.5489], ["C", 0.8333, 0.8333, 0.5489], ["C", 0.6667, 1.0, 0.5489], ["C", 0.8333, 0.3333, 0.5489], ["C", 0.0, 0.6667, 0.5489], ["C", 0.0, 0.1667, 0.5489], ["Si", 0.1667, 0.5, 0.5061], ["Si", 0.3333, 0.8333, 0.5061], ["Si", 0.1667, 1.0, 0.5061], ["Si", 0.3333, 0.3333, 0.5061], ["Si", 0.5, 0.6667, 0.5061], ["Si", 0.5, 0.1667, 0.5061], ["Si", 0.6667, 0.5, 0.5061], ["Si", 0.8333, 0.8333, 0.5061], ["Si", 0.6667, 1.0, 0.5061], ["Si", 0.8333, 0.3333, 0.5061], ["Si", 0.0, 0.6667, 0.5061], ["Si", 0.0, 0.1667, 0.5061], ["C", 0.1667, 0.6667, 0.4918], ["C", 0.3333, 0.0, 0.4918], ["C", 0.1667, 0.1667, 0.4918], ["C", 0.3333, 0.5, 0.4918], ["C", 0.5, 0.8333, 0.4918], ["C", 0.5, 0.3333, 0.4918], ["C", 0.6667, 0.6667, 0.4918], ["C", 0.8333, 0.0, 0.4918], ["C", 0.6667, 0.1667, 0.4918], ["C", 0.8333, 0.5, 0.4918], ["C", 0.0, 0.8333, 0.4918], ["C", 0.0, 0.3333, 0.4918], ["Si", 0.1667, 0.6667, 0.4491], ["Si", 0.3333, 0.0, 0.4491], ["Si", 0.1667, 0.1667, 0.4491], ["Si", 0.3333, 0.5, 0.4491], ["Si", 0.5, 0.8333, 0.4491], ["Si", 0.5, 0.3333, 0.4491], ["Si", 0.6667, 0.6667, 0.4491], ["Si", 0.8333, 0.0, 0.4491], ["Si", 0.6667, 0.1667, 0.4491], ["Si", 0.8333, 0.5, 0.4491], ["Si", 0.0, 0.8333, 0.4491], ["Si", 0.0, 0.3333, 0.4491], ["C", 1.0, 0.5, 0.435], ["C", 0.1667, 0.8333, 0.435], ["C", 0.0, 0.0, 0.435], ["C", 0.1667, 0.3333, 0.435], ["C", 0.3333, 0.6667, 0.435], ["C", 0.3333, 0.1667, 0.435], ["C", 0.5, 0.5, 0.435], ["C", 0.6667, 0.8333, 0.435], ["C", 0.5, 1.0, 0.435], ["C", 0.6667, 0.3333, 0.435], ["C", 0.8333, 0.6667, 0.435], ["C", 0.8333, 0.1667, 0.435], ["Si", 1.0, 0.5, 0.3922], ["Si", 0.1667, 0.8333, 0.3922], ["Si", 0.0, 0.0, 0.3922], ["Si", 0.1667, 0.3333, 0.3922], ["Si", 0.3333, 0.6667, 0.3922], ["Si", 0.3333, 0.1667, 0.3922], ["Si", 0.5, 0.5, 0.3922], ["Si", 0.6667, 0.8333, 0.3922], ["Si", 0.5, 1.0, 0.3922], ["Si", 0.6667, 0.3333, 0.3922], ["Si", 0.8333, 0.6667, 0.3922], ["Si", 0.8333, 0.1667, 0.3922], ["C", 0.1667, 0.6667, 0.3779], ["C", 0.3333, 0.0, 0.3779], ["C", 0.1667, 0.1667, 0.3779], ["C", 0.3333, 0.5, 0.3779], ["C", 0.5, 0.8333, 0.3779], ["C", 0.5, 0.3333, 0.3779], ["C", 0.6667, 0.6667, 0.3779], ["C", 0.8333, 0.0, 0.3779], ["C", 0.6667, 0.1667, 0.3779], ["C", 0.8333, 0.5, 0.3779], ["C", 0.0, 0.8333, 0.3779], ["C", 0.0, 0.3333, 0.3779], ["H", 0.1667, 0.6667, 0.3537], ["H", 0.3333, 0.0, 0.3537], ["H", 0.1667, 0.1667, 0.3537], ["H", 0.3333, 0.5, 0.3537], ["H", 0.5, 0.8333, 0.3537], ["H", 0.5, 0.3333, 0.3537], ["H", 0.6667, 0.6667, 0.3537], ["H", 0.8333, 0.0, 0.3537], ["H", 0.6667, 0.1667, 0.3537], ["H", 0.8333, 0.5, 0.3537], ["H", 0.0, 0.8333, 0.3537], ["H", 0.0, 0.3333, 0.3537], ["Si", 0.0019, 0.5018, 0.0015], ["Si", 0.1662, 0.8362, 0.9985], ["Si", 0.9984, 0.0018, 0.9994], ["Si", 0.1637, 0.3332, 0.0011], ["Si", 0.3308, 0.6671, 0.0006], ["Si", 0.3311, 0.1678, 0.9993], ["Si", 0.4971, 0.5007, 0.0008], ["Si", 0.6648, 0.8327, 0.9985], ["Si", 0.4971, 0.0011, 0.0014], ["Si", 0.6696, 0.3398, 0.0014], ["Si", 0.8315, 0.6663, 0.9996], ["Si", 0.8311, 0.1657, 0.0006], ["C", 0.1668, 0.6704, 0.0143], ["C", 0.3314, 0.0019, 0.0139], ["C", 0.1655, 0.1666, 0.0143], ["C", 0.3314, 0.5008, 0.0146], ["C", 0.4995, 0.8348, 0.0141], ["C", 0.4989, 0.3343, 0.0138], ["C", 0.6652, 0.6667, 0.0137], ["C", 0.8313, 0.9994, 0.0141], ["C", 0.6653, 0.1689, 0.0143], ["C", 0.835, 0.5034, 0.0151], ["C", 0.9986, 0.834, 0.0129], ["C", 0.9974, 0.3325, 0.0146], ["Si", 0.1668, 0.6679, 0.0569], ["Si", 0.3325, 0.0001, 0.0568], ["Si", 0.1663, 0.1662, 0.0568], ["Si", 0.3331, 0.5002, 0.0571], ["Si", 0.5002, 0.8336, 0.0569], ["Si", 0.4995, 0.3332, 0.0569], ["Si", 0.6665, 0.6669, 0.0567], ["Si", 0.8328, 0.9995, 0.0567], ["Si", 0.6665, 0.1669, 0.0571], ["Si", 0.8337, 0.5009, 0.0573], ["Si", 0.9997, 0.8332, 0.0563], ["Si", 0.9994, 0.3327, 0.0572], ["C", 0.1667, 0.5, 0.0711], ["C", 0.3333, 0.8333, 0.0711], ["C", 0.1667, 1.0, 0.0711], ["C", 0.3333, 0.3333, 0.0711], ["C", 0.5, 0.6667, 0.0711], ["C", 0.5, 0.1667, 0.0711], ["C", 0.6667, 0.5, 0.0711], ["C", 0.8333, 0.8333, 0.0711], ["C", 0.6667, 1.0, 0.0711], ["C", 0.8333, 0.3333, 0.0711], ["C", 0.0, 0.6667, 0.0711], ["C", 0.0, 0.1667, 0.0711], ["Si", 0.1667, 0.5, 0.1139], ["Si", 0.3333, 0.8333, 0.1139], ["Si", 0.1667, 1.0, 0.1139], ["Si", 0.3333, 0.3333, 0.1139], ["Si", 0.5, 0.6667, 0.1139], ["Si", 0.5, 0.1667, 0.1139], ["Si", 0.6667, 0.5, 0.1139], ["Si", 0.8333, 0.8333, 0.1139], ["Si", 0.6667, 1.0, 0.1139], ["Si", 0.8333, 0.3333, 0.1139], ["Si", 0.0, 0.6667, 0.1139], ["Si", 0.0, 0.1667, 0.1139], ["C", 0.1667, 0.6667, 0.1282], ["C", 0.3333, 0.0, 0.1282], ["C", 0.1667, 0.1667, 0.1282], ["C", 0.3333, 0.5, 0.1282], ["C", 0.5, 0.8333, 0.1282], ["C", 0.5, 0.3333, 0.1282], ["C", 0.6667, 0.6667, 0.1282], ["C", 0.8333, 0.0, 0.1282], ["C", 0.6667, 0.1667, 0.1282], ["C", 0.8333, 0.5, 0.1282], ["C", 0.0, 0.8333, 0.1282], ["C", 0.0, 0.3333, 0.1282], ["Si", 0.1667, 0.6667, 0.1709], ["Si", 0.3333, 0.0, 0.1709], ["Si", 0.1667, 0.1667, 0.1709], ["Si", 0.3333, 0.5, 0.1709], ["Si", 0.5, 0.8333, 0.1709], ["Si", 0.5, 0.3333, 0.1709], ["Si", 0.6667, 0.6667, 0.1709], ["Si", 0.8333, 0.0, 0.1709], ["Si", 0.6667, 0.1667, 0.1709], ["Si", 0.8333, 0.5, 0.1709], ["Si", 0.0, 0.8333, 0.1709], ["Si", 0.0, 0.3333, 0.1709], ["C", 1.0, 0.5, 0.185], ["C", 0.1667, 0.8333, 0.185], ["C", 0.0, 0.0, 0.185], ["C", 0.1667, 0.3333, 0.185], ["C", 0.3333, 0.6667, 0.185], ["C", 0.3333, 0.1667, 0.185], ["C", 0.5, 0.5, 0.185], ["C", 0.6667, 0.8333, 0.185], ["C", 0.5, 1.0, 0.185], ["C", 0.6667, 0.3333, 0.185], ["C", 0.8333, 0.6667, 0.185], ["C", 0.8333, 0.1667, 0.185], ["Si", 1.0, 0.5, 0.2279], ["Si", 0.1667, 0.8333, 0.2279], ["Si", 0.0, 0.0, 0.2279], ["Si", 0.1667, 0.3333, 0.2279], ["Si", 0.3333, 0.6667, 0.2279], ["Si", 0.3333, 0.1667, 0.2279], ["Si", 0.5, 0.5, 0.2279], ["Si", 0.6667, 0.8333, 0.2279], ["Si", 0.5, 1.0, 0.2279], ["Si", 0.6667, 0.3333, 0.2279], ["Si", 0.8333, 0.6667, 0.2279], ["Si", 0.8333, 0.1667, 0.2279], ["C", 0.1667, 0.6667, 0.2421], ["C", 0.3333, 0.0, 0.2421], ["C", 0.1667, 0.1667, 0.2421], ["C", 0.3333, 0.5, 0.2421], ["C", 0.5, 0.8333, 0.2421], ["C", 0.5, 0.3333, 0.2421], ["C", 0.6667, 0.6667, 0.2421], ["C", 0.8333, 0.0, 0.2421], ["C", 0.6667, 0.1667, 0.2421], ["C", 0.8333, 0.5, 0.2421], ["C", 0.0, 0.8333, 0.2421], ["C", 0.0, 0.3333, 0.2421], ["H", 0.1667, 0.6667, 0.2663], ["H", 0.3333, 0.0, 0.2663], ["H", 0.1667, 0.1667, 0.2663], ["H", 0.3333, 0.5, 0.2663], ["H", 0.5, 0.8333, 0.2663], ["H", 0.5, 0.3333, 0.2663], ["H", 0.6667, 0.6667, 0.2663], ["H", 0.8333, 0.0, 0.2663], ["H", 0.6667, 0.1667, 0.2663], ["H", 0.8333, 0.5, 0.2663], ["H", 0.0, 0.8333, 0.2663], ["H", 0.0, 0.3333, 0.2663], ["O", 0.8201, 0.6514, 0.962], ["Zr", 0.2687, 0.9929, 0.9266], ["O", 0.3683, 0.4909, 0.7154], ["Sm", 0.8845, 0.722, 0.8733], ["N", 0.0716, 0.8005, 0.7172], ["O", 0.4903, 0.4964, 0.963], ["O", 0.3947, 0.0253, 0.7325], ["Sm", 0.492, 0.1263, 0.6908], ["N", 0.548, 0.8054, 0.7161], ["O", 0.3868, 0.7807, 0.7752], ["Zr", 0.7, 0.9715, 0.6906], ["N", 0.3837, 0.9162, 0.8395], ["O", 0.8818, 0.2763, 0.8017], ["N", 0.6602, 0.8261, 0.9594], ["N", 0.7388, 0.9926, 0.7831], ["O", 0.2385, 0.6653, 0.7206], ["O", 0.9419, 0.9258, 0.8404], ["Zr", 0.8762, 0.091, 0.8184], ["N", 0.5083, 0.4969, 0.6605], ["Zr", 0.9373, 0.8479, 0.69], ["Sm", 0.9447, 0.3207, 0.6903], ["Sm", 0.0293, 0.3712, 0.8867], ["O", 0.0048, 0.9893, 0.6565], ["N", 0.8768, 0.9731, 0.7161], ["O", 0.6773, 0.331, 0.6568], ["Zr", 0.0315, 0.1291, 0.7452], ["N", 0.3578, 0.8744, 0.9039], ["Zr", 0.4407, 0.2849, 0.8736], ["Zr", 0.403, 0.1026, 0.8143], ["O", 0.5169, 0.7079, 0.9062], ["Zr", 0.8443, 0.0021, 0.9336], ["Zr", 0.3996, 0.5823, 0.8706], ["O", 0.8249, 0.1479, 0.6568], ["O", 0.748, 0.3951, 0.7605], ["O", 0.6601, 0.0189, 0.913], ["Zr", 0.5451, 0.0423, 0.8723], ["Sm", 0.7091, 0.8003, 0.7527], ["O", 0.911, 0.5111, 0.7047], ["O", 0.2615, 0.1789, 0.9055], ["O", 0.816, 0.1541, 0.9632], ["O", 0.8093, 0.8296, 0.9079], ["N", 0.6584, 0.8154, 0.6592], ["Zr", 0.2516, 0.8468, 0.7496], ["O", 0.2399, 0.4435, 0.905], ["O", 0.0288, 0.6045, 0.8976], ["O", 0.6857, 0.3518, 0.964], ["Zr", 0.686, 0.4971, 0.682], ["O", 0.0133, 0.5053, 0.6549], ["N", 0.8575, 0.7344, 0.7765], ["O", 0.3414, 0.1716, 0.658], ["Zr", 0.6602, 0.1863, 0.9375], ["O", 0.2087, 0.1932, 0.7231], ["Zr", 0.9066, 0.6121, 0.7468], ["O", 0.4959, 0.005, 0.9634], ["O", 0.5574, 0.0977, 0.7879], ["N", 0.1148, 0.8977, 0.8904], ["O", 0.3285, 0.1725, 0.9617], ["Zr", 0.2086, 0.7735, 0.8704], ["O", 0.4076, 0.4307, 0.8454], ["O", 0.9816, 0.1412, 0.9012], ["Zr", 0.6502, 0.6444, 0.9306], ["O", 0.6941, 0.0289, 0.8445], ["Zr", 0.026, 0.822, 0.803], ["O", 0.7546, 0.6516, 0.7156], ["O", 0.7501, 0.5553, 0.9065], ["O", 0.9916, 0.0068, 0.9624], ["O", 0.2224, 0.4524, 0.7871], ["Zr", 0.4647, 0.6607, 0.6822], ["Zr", 0.3121, 0.3484, 0.9354], ["O", 0.8265, 0.3323, 0.9131], ["O", 0.4955, 0.1609, 0.909], ["O", 0.0241, 0.6906, 0.8376], ["O", 0.3137, 0.6763, 0.6569], ["Zr", 0.7443, 0.1955, 0.7634], ["O", 0.3854, 0.2659, 0.7899], ["N", 0.0707, 0.6655, 0.7762], ["O", 0.509, 0.728, 0.8379], ["O", 0.1575, 0.8307, 0.6562], ["O", 0.5205, 0.9906, 0.6574], ["O", 0.1663, 0.3334, 0.9644], ["O", 0.8441, 0.6722, 0.6563], ["Zr", 0.1179, 0.6736, 0.6858], ["O", 0.5152, 0.5941, 0.7687], ["N", 0.265, 0.1479, 0.8442], ["O", 0.1745, 0.8522, 0.9614], ["Sm", 0.0628, 0.5081, 0.8099], ["O", 0.971, 0.2733, 0.7409], ["Zr", 0.2428, 0.2958, 0.8142], ["Zr", 0.532, 0.8852, 0.8102], ["Zr", 0.3069, 0.3127, 0.6855], ["O", 0.2078, 0.5773, 0.856], ["O", 0.5278, 0.3432, 0.7083], ["Zr", 0.4734, 0.8226, 0.9361], ["O", 0.2227, 0.9589, 0.7855], ["O", 0.7084, 0.1561, 0.7151], ["O", 0.3346, 0.673, 0.9638], ["O", 0.0657, 0.2535, 0.8443], ["O", 0.4857, 0.4596, 0.9037], ["O", 0.0062, 0.506, 0.965], ["N", 0.5545, 0.2163, 0.8495], ["Sm", 0.5393, 0.4051, 0.7562], ["Zr", 0.3411, 0.5932, 0.7525], ["N", 0.1611, 0.3334, 0.6618], ["Zr", 0.8938, 0.5312, 0.9331], ["Zr", 0.0899, 0.0688, 0.8728], ["O", 0.0617, 0.1234, 0.7909]]}, "definitions": "The barrier for holes is the channel's valence edge less the insulator's, and that for electrons is the insulator's conduction edge less the channel's. By our own rule, the glass's valence edge passes over one filled level for every 20 anions, which in oxides usually puts it 0.2 to 0.7 eV under the highest, and with nitrogen can put it further. Its conduction edge passes over up to as many empty levels that are spread over fewer than ten atoms.", "run_times": ["r²SCAN and HSE06 on the channel's crystal in our DFT code (8 atoms): 8 s on 16 vCPUs (Intel Xeon).", "melt, quench and vibrations of the glass with PET-MAD, 6 runs (101 atoms): 1,404 to 2,249 s each on 4 vCPUs (AMD EPYC, Intel Xeon).", "r²SCAN relaxation of the glass in our DFT code, 6 runs (101 atoms): 191 to 884 s each on 16 vCPUs (AMD EPYC, Intel Xeon).", "levels of the glass in our DFT code, once with HSE06 and twice with dielectric-dependent PBE0, 6 runs (101 atoms): 217 to 870 s each on 16 vCPUs (AMD EPYC, Intel Xeon).", "melt and quench of the insulator on the channel with PET-MAD, 10 runs (274 atoms): 856 to 3,423 s each on 16 vCPUs (AMD EPYC, Intel Xeon).", "r²SCAN relaxation of the stack in our DFT code, 10 runs (370 atoms): 209 to 352 s each on 16 vCPUs (AMD EPYC)."]}